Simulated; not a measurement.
{"formula": "MoMnAlC", "space_group": "P-3m1", "property": "electric field gradients and quadrupole couplings", "method": {"name": "r²SCAN", "program": "dft", "known_error": "In our tests on 74 crystals, none a known magnet or with a U, 83 quadrupole couplings lay typically 10% from the measured ones, but small ones can be far off, and in four salts with nearly degenerate d orbitals Fe's Mössbauer splittings were mostly 1.6 to 3 times too large."}, "notes": ["The gradients are for atoms at rest. Vzz is the tensor's principal value of largest size. A coupling is the size of eQVzz/h, for the isotope's tabulated quadrupole moment Q (Stone, IAEA, INDC(NDS)-0833, 2021). A site's number counts its element's sites in the structure's order.", "The gradients are those of the magnetic state, whose order, uneven filling of the orbitals or slight distortion can give a site a gradient or an asymmetry that the structure's symmetry forbids. Where it makes a site's atoms differ, the largest is given. An NQR line leaves out the hyperfine field of that order, which would split it.", "The remaining notes are on the crystal's structure and ground state.", "r²SCAN can give a metal moments that are too large, or that the real one lacks, and can choose the wrong order."], "caution": "Some of these results are doubtful; see the notes after them.", "values": {"sites": {"Mo": {"Vzz_1e21_V_per_m2": 2.18, "asymmetry": 0.0, "isotope": "95Mo", "quadrupole_coupling_size_MHz": 1.16, "highest_NQR_line_MHz": 0.348}, "Mn": {"Vzz_1e21_V_per_m2": -0.06, "asymmetry": 0.0, "isotope": "55Mn", "quadrupole_coupling_size_MHz": 0.507, "highest_NQR_line_MHz": 0.152}, "Al": {"Vzz_1e21_V_per_m2": -3.42, "asymmetry": 0.0, "Vzz_axis": "along c", "isotope": "27Al", "quadrupole_coupling_size_MHz": 12.1, "highest_NQR_line_MHz": 3.63}, "C1": {"Vzz_1e21_V_per_m2": -0.14, "asymmetry": 0.0}, "C2": {"Vzz_1e21_V_per_m2": 0.42, "asymmetry": 0.0}}}, "structure": {"cell": {"a": 2.944, "c": 13.092}, "sites": [["Mo", "2d", "1/3", "2/3", 0.0954], ["Mn", "2d", "1/3", "2/3", 0.42], ["Al", "2d", "1/3", "2/3", 0.7405], ["C", "1a", 0, 0, 0], ["C", "1b", 0, 0, 0.5]], "relaxed_in": "r²SCAN", "starting_structure": "a calculated one from the Open Quantum Materials Database"}, "ground_state": {"method": "r²SCAN", "program": "dft", "energy_above_hull_meV_per_atom": 54, "magnetic_order": "antiferromagnetic"}, "notes_on_the_results": {"notes": ["By Löwdin's projections, Al's p orbital along the axis of Vzz holds 0.96 electrons, and the two across it 0.69 each on average. These counts move charge from anions to cations, so they compare only between sites with like neighbours, and to about 0.03 electron. In our tests such counts followed large changes of a gradient, but not always those of about 10%.", "At Mo, Mn, C1 and C2, a coarser mesh of k-points may change the gradient by up to a quarter, or by 0.04 × 10²¹ V/m² where it is small."]}, "run_times": {"this_property": ["r²SCAN single point with electric field gradients, 2 runs (16 atoms, spin-polarised): 21 s (576 k-points) and 33 s (1,152 k-points) on 16 vCPUs (AMD EPYC).", "r²SCAN single point (16 atoms, 578 k-points, spin-polarised): 11 s on 16 vCPUs (AMD EPYC).", "Together these used 17 vCPU-minutes."]}}